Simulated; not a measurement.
{"formula": "MgAl2TeSe3", "space_group": "P1", "property": "surface energy and band edges", "of": {"face": "(1 0 -1)", "terminations": ["Mg, with Se at 0.60 Å beneath it as cut", "Te, with Al at 0.76 Å beneath it as cut"]}, "method": {"name": "r²SCAN+rVV10 on a slab", "program": "dft"}, "notes": ["The cut breaks 2.7 Al–Se (2.40 Å), 2.7 Mg–Se (2.58 Å) and 2.7 Mg–Te (2.78 Å) bonds per nm², for the two new faces together.", "The slab's two sides differ, so its energy and stress are their means, and any pair of numbers is in the order of the terminations.", "The slab is bare and stoichiometric. A learned potential (PET-OMat) chose its cut.", "The values leave out spin–orbit coupling.", "The remaining notes are on the crystal's structure and ground state.", "The gap in r²SCAN+rVV10 is typically 20 to 30% too narrow, by our tests."], "caution": "Some of these results are doubtful; see the notes after them.", "values": {"mean_surface_energy_J_per_m2": null, "ionisation_energy_eV": null, "electron_affinity_eV": null}, "structure": {"cell": {"a": 5.813, "b": 5.918, "c": 6.777, "alpha": 114.17, "beta": 114.57, "gamma": 91.13}, "sites": [["Mg", "1a", 0, 0, 0], ["Al", "1a", 0.2155, 0.739, 0.4786], ["Al", "1a", 0.4734, 0.5148, 0.9916], ["Te", "1a", 0.5923, 0.1392, 0.7078], ["Se", "1a", 0.1052, 0.6082, 0.7261], ["Se", "1a", 0.372, 0.4054, 0.2553], ["Se", "1a", 0.8476, 0.8663, 0.2523]], "relaxed_in": "r²SCAN+rVV10", "starting_structure": "a calculated one from the Open Quantum Materials Database", "slab": {"atoms": 28, "thickness_A": 20.5, "surface_cell": {"a": 5.92, "b": 6.85, "gamma": 114.9}}}, "ground_state": {"method": "r²SCAN+rVV10", "program": "dft", "energy_above_hull_meV_per_atom": 11, "magnetic_order": "none"}, "notes_on_the_results": {"notes": ["As cut, the slab has an electric field inside, from a polar cut or from charge that passes between its sides, and it wasn't relaxed. Another termination of this face needn't have one. Such a field tilts a slab's levels, and makes its energy depend on its thickness. So its figures are unreliable, and none is given as a value."], "on_the_method": {"known_error": "None applies, since it gives no value."}}, "run_times": {"this_property": ["The learned potential PET-OMat, first guess at the structure, which DFT may not use (7 atoms): 10 s on 4 vCPUs (AMD EPYC).", "The learned potential PET-OMat, screening and relaxations of candidate slabs, 6 runs (at most 128 atoms): from 37 s (1 face) to 3.0 min (12 faces) on 16 vCPUs, summing to 8.4 min.", "r²SCAN+rVV10 single point, 28 runs: from 8 s (14 atoms, 40 k-points) to 3.8 min (56 atoms, 50 k-points, cell with vacuum) on 16 vCPUs (AMD EPYC), summing to 26 min.", "r²SCAN+rVV10 single point, 5 runs (7 atoms): from 8 s (54 k-points) to 14 s (60 k-points) on 4 vCPUs (AMD EPYC), summing to 52 s.", "r²SCAN+rVV10 relaxation in a fixed cell, 2 runs (6 k-points, cell with vacuum): 46 s (42 atoms, 7 steps) and 2.3 min (56 atoms, 11 steps) on 16 vCPUs (AMD EPYC).", "r²SCAN+rVV10 single point with band energies (56 atoms, 8 k-points, bands at 22 k-points, cell with vacuum): 1.9 min on 16 vCPUs (AMD EPYC).", "r²SCAN+rVV10 single point with band energies, 2 runs (7 atoms, bands at 1 k-point): 12 s (45 k-points) and 15 s (4×4×4 k-mesh) on 4 vCPUs (AMD EPYC).", "HSE06 single point with band energies (7 atoms, 4×4×4 k-mesh, bands at 1 k-point): 26 s on 16 vCPUs (AMD EPYC).", "HSE06 single point (42 atoms, 6 k-points, cell with vacuum): 2.5 min on 16 vCPUs (AMD EPYC).", "Together these used 11 vCPU-hours.", "These runs were for 9 cuts of its faces together."]}}